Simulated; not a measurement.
{"formula": "KTlWS4", "space_group": "P2_1/m", "property": "band gap", "method": {"name": "HSE06, without phonons or spin–orbit coupling, but for the values that name the coupling", "program": "dft", "known_error": "In our tests on 150 semiconductors to which it gave 1 to 4 eV, HSE06 missed the measured gap by 0.3 eV on average, and was up to about 1 eV too narrow in ionic ones."}, "notes": ["The change that spin–orbit coupling makes to the gap is from HSE06 made self-consistent with it.", "Coordinates of k are in the reciprocal axes of the conventional cell."], "values": {"band_gap_eV": 2.63, "gap_type": "indirect", "valence_top_at": "zone-boundary point k = (0.5, 0, 0)", "conduction_bottom_at": "Γ", "least_direct_gap_eV": 2.86, "least_direct_gap_at": "zone-boundary point k = (0.5, 0, 0)", "band_gap_with_spin_orbit_eV": 2.6, "least_direct_gap_with_spin_orbit_eV": 2.81}, "structure": {"cell": {"a": 6.555, "b": 6.828, "c": 9.319, "beta": 110.28}, "sites": [["K", "2e", 0.1998, 0.25, 0.0124], ["Tl", "2e", 0.3246, 0.25, 0.5882], ["W", "2e", 0.8191, 0.25, 0.2234], ["S", "2e", 0.5724, 0.25, 0.3327], ["S", "2e", 0.6714, 0.25, 0.9718], ["S", "4f", -0.0298, 0.006, 0.6996]], "relaxed_in": "r²SCAN+rVV10", "starting_structure": "a calculated one from the Alexandria database"}, "ground_state": {"method": "r²SCAN+rVV10", "program": "dft", "energy_above_hull_meV_per_atom": 9, "band_gap_eV": 2.09, "band_gap_with_spin_orbit_eV": 2.05, "magnetic_order": "none"}, "run_times": {"this_property": ["HSE06 single point with band energies, 2 runs (14 atoms): 9 s (12 k-points, bands at 1 k-point) and 30 s (24 k-points, bands at 6 k-points) on 16 vCPUs (Intel Xeon).", "HSE06+SOC single point with band energies (14 atoms, 12 k-points, bands at 1 k-point): 78 s on 16 vCPUs (Intel Xeon).", "Together these used 31 vCPU-minutes."]}}